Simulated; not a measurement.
{"property": "core-level binding energies and their shifts (XPS)", "surface": "bare β-Ga₂O₃(010)", "species": "C4F6 (hexafluorobutadiene), after a reaction on the surface. It is split into F (bonded to the surface's Ga) and C4F5 (bonded to the surface's Ga and O). Within the adsorbate 1 C–F bond opened. Within the slab 3 Ga–O bonds opened and 3 Ga–O bonds formed.", "structure_from": "r²SCAN+rVV10 in our DFT code relaxed it, after a search with a learned potential. That search was for the whole adsorbate and met this product on the way, so other products may lie lower, and the barrier to it wasn't calculated. In that functional it lies at -3.83 eV from the clean slab and the free adsorbate.", "series": ["Core levels of the products of the adsorption of C4F6 on bare oxides, changing the oxide", "Core levels of the products of the adsorption of C4F6 on β-Ga₂O₃(010), changing how the surface is ended"], "slab": "The slab was cut from the bulk crystal, with 6 planes, of which the lowest 2 are held. Its back is bare and relaxed. Here its cell has 48 Ga, 72 O, 6 F and 4 C in all, on 1.37 nm², which makes 0.73 of the added species per nm². The clean face is metastable, as a rearranged form of a slab of 120 atoms lies about 1.2 eV lower in r²SCAN+rVV10.", "definition": "A binding energy is the energy that takes one electron out of that atom's core shell, with the other electrons relaxed and the nuclei held, as in the main line of an X-ray photoelectron spectrum (XPS). It counts from the clean face's vacuum level, with the substrate's own lines held where they are on the clean face, as spectra are aligned in practice. A measured spectrum counts from the sample's Fermi level, and so lies several eV lower, so it's the distances between the lines here, the substrate's included, that compare with one. A shift is this line less the other, so that a positive one is a higher binding energy. Its initial-state part is the change in the depth of the shell's Kohn–Sham level without a hole, and its final-state part is the rest, which is negative where the hole is better screened. Satellites, multiplets and vibrations are left out.", "method": "Plane-wave PAW DFT in VASP 6.6.1, in r²SCAN, HSE06 and PBEsol, all on that one structure, with a cutoff of 450 eV, real-space projectors, Gaussian smearing of 0.05 eV, the Γ point, and the Coulomb kernel cut off across the vacuum. The PAW files are Ga_d, O, F and C. Each energy is the difference of two self-consistent total energies, with and without the hole (ΔSCF). The hole is spherical and has no spin, and the rest of the core is frozen. The runs have no spin. The electron leaves the slab. Our own classical correction turns the thin slab, with a hole in every cell, into a thick solid with one hole. It treats the hole as a charge in a layered dielectric (after Komsa and Pasquarello, Phys. Rev. Lett. 110, 095505, 2013), whose permittivity is the slab's own answer to a field in r²SCAN. With a hole the bands' fillings are held, with few or no empty bands, so VASP's warnings of too few bands and of their order are expected. The energy is minimised until a step gains under 3 meV, or for at most 16 steps (twice, if those still gain over 30), in PBEsol from the ground state's orbitals, and then in each other functional from the last one's. That aims at the state which grows out of the ground state, though where the hole pulls an empty level down, electrons can drift into it. Charges are Bader's, from critic2, and count the hole's own. They're only a rough guide to a shift, since a hole makes its atom's basin swell, and the border between two atoms of one element moves easily. So a species' gain of Bader electrons overstates what the hole draws from the slab, most of all where its atom is bonded to the surface. A bond here is a distance within about 0.4 Å of the sum of two covalent radii.", "scale": "The calculation gives only differences, so each functional is made to match one measured line of each element, which no shift depends on: F 1s at 694.31 eV in HF gas (as given by Beach, 1985); C 1s at 290.84 eV in CH4 gas (as given by Wang and Chong, 2025); Ga 2p3/2 at 1116.4 eV from the Fermi level in gallium (as given by the X-Ray Data Booklet), with HSE06 made to match r²SCAN on GaMe3 gas instead; O 1s at 539.9 eV in H2O gas (as given by Ozaki et al., 2016). ", "known_errors": "Our lab check was on OH, water and small molecules on oxides, half of them on TiO₂. r²SCAN missed 14 measured shifts between two lines of one element in one sample by 0.30 eV on average, or 11% of their mean size (HSE06 by 0.31 eV and PBEsol by 0.29 eV), and by 1.1 at most, and had the right sign in 14 of the 14 of 0.2 eV or more. It missed 4 distances between lines of unlike elements by 0.34 eV on average, or 0.16% (HSE06 by 0.26 eV and PBEsol by 0.53 eV), and by 0.5 at most. That met our own marks. It had no case like this one, with such a species on this sort of substrate, so these values' errors may be larger. The scale of Ga is set in a metallic crystal, and carries over to other materials less well. On such scales r²SCAN's binding energies of gases were off from measurements by -0.1 to +0.1 eV for Sn, -1.2 to -0.3 eV for Ti, -1.1 to -0.3 eV for Cr, +0.3 to +0.4 eV for Fe and +0.2 to +0.9 eV for Co (at most 0.3%), and no other element was tested. A distance between such a line and another element's has that error too, and shifts between like compounds should be surer. On the molecules by which we chose the PAW files, r²SCAN's shifts differed on average from those of all-electron PySCF, whose whole core relaxes, by 0.03 eV for F (3%; 8 molecules; 0.01 eV in the final-state part alone), 0.05 eV for C (1%; 10 molecules; 0.03 eV in the final-state part alone), 0.04 eV for Ga (2%; 4 molecules; 0.29 eV in the final-state part alone) and 0.03 eV for O (2%; 8 molecules; 0.05 eV in the final-state part alone). In tests on a few insulators and semiconductors, a line moved by 0.03 eV on average and 0.16 at most with the holes twice as far apart, at the same coverage (21 holes, in PBEsol); by 0.03 eV on average and 0.10 at most with a thicker slab (9 holes, in PBEsol); by 0.01 eV on average and 0.08 at most with a finer k-mesh (15 holes, in PBEsol); by 0.03 eV on average and 0.13 at most with a cutoff of 600 eV and exact projectors (9 holes, in r²SCAN). Between our thin slabs of one compound, the distance of the substrate's own lines from each other varies by up to about 0.4 eV (0.7 in SrTiO₃). No shift of a surface species from a free molecule was checked against measurements, and such a one also has the error of the face's vacuum level. The lines are for this coverage, and include the field of the species in the other cells. In three PBEsol tests outside metals, a quarter of the coverage moved a line by 0.14 to 0.37 eV, or 14 to 27% of the species' change to the vacuum level. A line also depends on its structure: bonds 0.02 Å shorter moved one molecule's Hf 4f by 0.22 eV.", "not_calculated": "The lines of 4 further sorts of atom in or beside the species.", "substrate": {"about": "Its own lines are of a hole on one atom near the clean slab's middle, which is only 4 Å under its outermost atoms, moved by their initial-state shifts to the mean of that element's atoms there.", "binding_energy_eV": {"Ga 2p3/2": {"r²SCAN": 1123.11, "HSE06": 1123.21, "PBEsol": 1122.89}, "O 1s": {"r²SCAN": 536.34, "HSE06": 536.29, "PBEsol": 536.42}}, "standard_deviation_of_those_atoms'_levels_in_r²SCAN_eV": {"Ga": 0.11, "O": 0.21}, "electronic_permittivity_in_the_slab's_middle_in_r²SCAN": 3.9, "change_of_the_vacuum_level_from_the_clean_face's_in_r²SCAN_eV": 0.68}, "lines": [{"line": "F 1s", "atom": "F1", "which_is": "F, bonded to Ga of the surface", "atoms_like_it_with_itself": 1, "bond_lengths_ang": {"surface Ga": [1.77]}, "height_over_the_clean_face's_outermost_heavy_atom_ang": 1.3, "binding_energy_eV": {"r²SCAN": 689.88, "HSE06": 689.8, "PBEsol": 689.88}, "shifts": [{"from": "free C4F6's F bonded to C (the mean of 4 such atoms, at 694.78 eV in r²SCAN)", "eV": {"r²SCAN": -4.9, "HSE06": -5.03, "PBEsol": -4.88}, "initial-state_part_in_r²SCAN_eV": -3.2, "final-state_part_in_r²SCAN_eV": -1.7}], "in_r²SCAN": {"bader_charge_without_and_with_the_hole_e": [-0.74, 0.01], "species'_gain_of_bader_electrons_with_the_hole": 0.23, "correction_for_the_hole's_images_already_included_eV": 2.33}}, {"line": "C 1s", "atom": "C2", "which_is": "C in C4F5, bonded to F and C, and to O of the surface", "atoms_like_it_with_itself": 1, "bond_lengths_ang": {"F": [1.3], "C": [1.49], "surface O": [1.22]}, "height_over_the_clean_face's_outermost_heavy_atom_ang": 1.1, "doubt": "Its energy was slow to settle, probably as electrons drifted into a level that the hole pulls down. So every functional's value may include some or all of that transfer, and a measured line may be split, or lie higher. ", "binding_energy_eV": {"r²SCAN": 295.31, "HSE06": 295.82, "PBEsol": 295.1}, "shifts": [{"from": "free C4F6's C bonded to 2 F and C", "eV": {"r²SCAN": -0.79, "HSE06": -0.44, "PBEsol": -0.87}, "initial-state_part_in_r²SCAN_eV": 0.73, "final-state_part_in_r²SCAN_eV": -1.52}], "in_r²SCAN": {"bader_charge_without_and_with_the_hole_e": [1.64, 0.54], "species'_gain_of_bader_electrons_with_the_hole": 1.15, "correction_for_the_hole's_images_already_included_eV": 2.27}}, {"line": "C 1s", "atom": "C3", "which_is": "C in C4F5, bonded to 2 F and C, and to Ga of the surface", "atoms_like_it_with_itself": 1, "bond_lengths_ang": {"F": [1.36, 1.39], "C": [1.57], "surface Ga": [2.05]}, "height_over_the_clean_face's_outermost_heavy_atom_ang": 1.5, "binding_energy_eV": {"r²SCAN": 293.87, "HSE06": 294.0, "PBEsol": 293.91}, "shifts": [{"from": "free C4F6's C bonded to 2 F and C", "eV": {"r²SCAN": -2.23, "HSE06": -2.27, "PBEsol": -2.05}, "initial-state_part_in_r²SCAN_eV": -0.75, "final-state_part_in_r²SCAN_eV": -1.48}], "in_r²SCAN": {"bader_charge_without_and_with_the_hole_e": [0.9, 0.23], "species'_gain_of_bader_electrons_with_the_hole": 0.51, "correction_for_the_hole's_images_already_included_eV": 2.37}}, {"line": "C 1s", "atom": "C4", "which_is": "C in C4F5, bonded to F and 2 C, and to O of the surface", "atoms_like_it_with_itself": 1, "bond_lengths_ang": {"F": [1.37], "C": [1.57, 1.59], "surface O": [1.37]}, "height_over_the_clean_face's_outermost_heavy_atom_ang": 1.5, "binding_energy_eV": {"r²SCAN": 294.27, "HSE06": 294.43, "PBEsol": 294.23}, "shifts": [{"from": "free C4F6's C bonded to 2 C and F", "eV": {"r²SCAN": 0.1, "HSE06": 0.11, "PBEsol": 0.13}, "initial-state_part_in_r²SCAN_eV": 1.66, "final-state_part_in_r²SCAN_eV": -1.56}], "in_r²SCAN": {"bader_charge_without_and_with_the_hole_e": [1.24, 0.23], "species'_gain_of_bader_electrons_with_the_hole": 0.89, "correction_for_the_hole's_images_already_included_eV": 2.39}}, {"line": "C 1s", "atom": "C5", "which_is": "C in C4F5, bonded to F and 2 C, and to Ga of the surface", "atoms_like_it_with_itself": 1, "bond_lengths_ang": {"F": [1.36], "C": [1.49, 1.59], "surface Ga": [2.05]}, "height_over_the_clean_face's_outermost_heavy_atom_ang": 1.7, "binding_energy_eV": {"r²SCAN": 292.54, "HSE06": 292.66, "PBEsol": 292.6}, "shifts": [{"from": "free C4F6's C bonded to 2 C and F", "eV": {"r²SCAN": -1.62, "HSE06": -1.66, "PBEsol": -1.5}, "initial-state_part_in_r²SCAN_eV": 0.22, "final-state_part_in_r²SCAN_eV": -1.84}], "in_r²SCAN": {"bader_charge_without_and_with_the_hole_e": [0.4, -0.35], "species'_gain_of_bader_electrons_with_the_hole": 0.55, "correction_for_the_hole's_images_already_included_eV": 2.39}}, {"line": "F 1s", "atom": "F6", "which_is": "F in C4F5, bonded to C", "atoms_like_it_with_itself": 4, "bond_lengths_ang": {"C": [1.39]}, "height_over_the_clean_face's_outermost_heavy_atom_ang": 2.4, "binding_energy_eV": {"r²SCAN": 691.83, "HSE06": 691.77, "PBEsol": 691.88}, "shifts": [{"from": "free C4F6's F bonded to C (the weighted mean of 6 such atoms, at 694.24 eV in r²SCAN, which lie from 693.71 to 694.79)", "eV": {"r²SCAN": -2.42, "HSE06": -2.52, "PBEsol": -2.35}, "initial-state_part_in_r²SCAN_eV": -1.03, "final-state_part_in_r²SCAN_eV": -1.39}], "in_r²SCAN": {"bader_charge_without_and_with_the_hole_e": [-0.66, 0.06], "species'_gain_of_bader_electrons_with_the_hole": 0.36, "range_of_the_like_atoms'_initial-state_shifts_from_this_one_eV": [-0.06, 0.17], "correction_for_the_hole's_images_already_included_eV": 2.47}}, {"line": "F 1s", "atom": "F7", "which_is": "F in C4F5, bonded to C", "atoms_like_it_with_itself": 1, "bond_lengths_ang": {"C": [1.3]}, "height_over_the_clean_face's_outermost_heavy_atom_ang": 1.9, "binding_energy_eV": {"r²SCAN": 693.31, "HSE06": 693.37, "PBEsol": 693.24}, "shifts": [{"from": "free C4F6's F bonded to C (the mean of 4 such atoms, at 694.78 eV in r²SCAN)", "eV": {"r²SCAN": -1.47, "HSE06": -1.46, "PBEsol": -1.52}, "initial-state_part_in_r²SCAN_eV": 0.05, "final-state_part_in_r²SCAN_eV": -1.52}], "in_r²SCAN": {"bader_charge_without_and_with_the_hole_e": [-0.63, 0.06], "species'_gain_of_bader_electrons_with_the_hole": 0.4, "correction_for_the_hole's_images_already_included_eV": 2.4}}, {"line": "Ga 2p3/2", "atom": "Ga8", "which_is": "surface Ga bonded to 4 O, and to C of the species", "atoms_like_it_with_itself": 1, "bond_lengths_ang": {"O": [1.9, 1.94, 1.99, 2.16], "species C": [2.05]}, "height_over_the_clean_face's_outermost_heavy_atom_ang": 0.3, "binding_energy_eV": {"r²SCAN": 1123.52, "HSE06": 1123.63, "PBEsol": 1123.28}, "shifts": [{"from": "the substrate's own line", "eV": {"r²SCAN": 0.41, "HSE06": 0.42, "PBEsol": 0.39}, "initial-state_part_in_r²SCAN_eV": 0.63, "final-state_part_in_r²SCAN_eV": -0.22}], "in_r²SCAN": {"bader_charge_without_and_with_the_hole_e": [1.72, 2.02], "correction_for_the_hole's_images_already_included_eV": 2.25}}, {"line": "O 1s", "atom": "O9", "which_is": "surface O bonded to Ga, and to C of the species", "atoms_like_it_with_itself": 1, "bond_lengths_ang": {"Ga": [2.1], "species C": [1.22]}, "height_over_the_clean_face's_outermost_heavy_atom_ang": -0.1, "binding_energy_eV": {"r²SCAN": 538.63, "HSE06": 538.66, "PBEsol": 538.55}, "shifts": [{"from": "the substrate's own line", "eV": {"r²SCAN": 2.29, "HSE06": 2.37, "PBEsol": 2.13}, "initial-state_part_in_r²SCAN_eV": 1.63, "final-state_part_in_r²SCAN_eV": 0.66}], "in_r²SCAN": {"bader_charge_without_and_with_the_hole_e": [-1.25, -0.74], "correction_for_the_hole's_images_already_included_eV": 2.29}}, {"line": "Ga 2p3/2", "atom": "Ga10", "which_is": "surface Ga bonded to 3 O, and to F of the species", "atoms_like_it_with_itself": 1, "bond_lengths_ang": {"O": [1.81, 1.85, 1.88], "species F": [1.77]}, "height_over_the_clean_face's_outermost_heavy_atom_ang": -0.1, "binding_energy_eV": {"r²SCAN": 1123.17, "HSE06": 1123.27, "PBEsol": 1122.98}, "shifts": [{"from": "the substrate's own line", "eV": {"r²SCAN": 0.06, "HSE06": 0.05, "PBEsol": 0.09}, "initial-state_part_in_r²SCAN_eV": -0.21, "final-state_part_in_r²SCAN_eV": 0.27}], "in_r²SCAN": {"bader_charge_without_and_with_the_hole_e": [1.94, 2.35], "correction_for_the_hole's_images_already_included_eV": 2.19}}, {"line": "Ga 2p3/2", "atom": "Ga11", "which_is": "surface Ga bonded to 3 O, and to C of the species", "atoms_like_it_with_itself": 1, "bond_lengths_ang": {"O": [1.79, 1.91, 1.97], "species C": [2.05]}, "height_over_the_clean_face's_outermost_heavy_atom_ang": -0.2, "binding_energy_eV": {"r²SCAN": 1122.78, "HSE06": 1122.85, "PBEsol": 1122.61}, "shifts": [{"from": "the substrate's own line", "eV": {"r²SCAN": -0.33, "HSE06": -0.36, "PBEsol": -0.28}, "initial-state_part_in_r²SCAN_eV": -0.11, "final-state_part_in_r²SCAN_eV": -0.22}], "in_r²SCAN": {"bader_charge_without_and_with_the_hole_e": [1.68, 2.0], "correction_for_the_hole's_images_already_included_eV": 2.21}}], "agreement_of_the_functionals": {"shifts_whose_sign_they_agree_on": 10, "shifts_whose_sign_they_disagree_on": 0, "other_shifts_within_0.1_eV_of_zero_in_one_or_more": 1, "their_mean_span": "0.15 eV, or 10% of the shifts' mean size"}, "clean_face's_top_atoms'_binding_energies_in_r²SCAN_eV": ["O bonded to 2 Ga, 0.0 Å deep: 535.48", "Ga bonded to 3 O, 0.4 Å deep: 1123.61", "O bonded to 3 Ga, 0.0 Å deep: 536.66", "Ga bonded to 4 O, 0.4 Å deep: 1123.31", "Ga bonded to 6 O, 1.5 Å deep: 1123.10", "O bonded to 4 Ga, 1.7 Å deep: 536.50", "Ga bonded to 4 O, 1.5 Å deep: 1122.93", "O bonded to 3 Ga, 1.7 Å deep: 536.18"], "structure": {"about": "In Å, with z along the outward normal. The atoms with lines are numbered, and the rest of the species and the slab's nearest atoms follow.", "cell_ang": [[11.595, 0.0, 0.0], [-2.913, 11.854, 0.0], [0.0, 0.0, 21.0]], "atoms": ["F1 0.00 0.00 0.00", "C2 -1.82 1.79 -0.17", "C3 -4.54 2.96 0.21", "C4 -4.35 1.40 0.27", "C5 -2.85 0.90 0.44", "F6 -3.60 3.46 1.09", "F7 -1.00 2.37 0.66", "Ga8 -3.13 -0.59 -0.93", "O9 -1.74 1.99 -1.37", "Ga10 -0.08 -1.14 -1.36", "Ga11 -4.47 4.17 -1.44", "F -2.53 0.66 1.73", "F -4.99 0.96 1.41", "F -5.75 3.24 0.75", "O -4.84 0.74 -0.83", "O -4.61 5.95 -1.26", "O 1.37 -2.23 -1.37", "O -1.78 -1.85 -1.37", "O -0.15 0.00 -2.86", "O -3.22 3.99 -2.88", "O -3.11 -0.17 -2.83", "O -5.91 3.83 -2.74", "O -4.51 -2.01 -1.10", "Ga -0.25 1.92 -2.86", "Ga -2.69 -1.98 -3.09", "Ga -5.97 -0.78 -1.36", "O 1.13 2.30 -1.36", "O -0.17 3.88 -2.90", "O -7.27 1.84 -1.33", "O -1.52 1.91 -4.30", "Ga -4.38 4.04 -4.45", "Ga -4.52 6.90 -2.74", "Ga -0.07 -0.97 -4.45", "Ga -1.68 5.01 -2.73", "Ga 1.25 -4.05 -1.69", "O -3.01 7.94 -3.02", "Ga -6.27 1.92 -2.91", "O 2.54 0.09 -2.89"]}, "run_times": ["the ground state of a slab in VASP, in PBEsol and then r²SCAN and then HSE06, with its answer to a field (130 atoms): 3,290 s on 16 vCPUs (AMD EPYC).", "a core hole of a slab in VASP, in PBEsol and then r²SCAN and then HSE06, 11 runs (130 atoms): 1,549 to 3,393 s each on 16 vCPUs (AMD EPYC, Intel Xeon)."]}